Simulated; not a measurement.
{"formula": "NiZn2", "space_group": "Cmcm", "property": "optical response and colour of a metal", "method": {"name": "r²SCAN", "program": "dft", "known_error": "In our tests on 21 metals, its reflectance near 633 nm missed the measured one by 4 percentage points in the median, but by 19 to 28 in copper, TiN and AuAl₂, and in an earlier test by 38 in VN."}, "notes": ["The spectrum is that of independent particles, without local fields or spin–orbit coupling. The free electrons' damping isn't calculated, but taken as 0.1 eV. The transitions between bands are smeared by 0.1 eV, and their lifetimes, which would smooth peaks and dips, are left out.", "A reflectance is a flat surface's at normal incidence, and the colour is that of its mirror reflection in daylight. They and ε are means over polarisations. The film is free-standing and has that mean ε, and the sunlight is AM1.5G. The sphere is far smaller than the wavelength, and a value for a range is a mean over photon energy. The dip is the lowest clear local minimum from 390 to 750 nm, and its place is only rough.", "The lowest plasmon is taken as the first energy at which ε₁ rises through zero with an ε₂ under 2, or under 5 if that zero is sharp. The strongest peak of energy loss can lie far higher. Over 8 eV ε₁ often grazes zero, so the plasmon can be many eV wide, and another zero could have counted. Its energy hasn't been tested against measurement."], "values": {"unscreened_plasma_energy_of_free_electrons_eV": 6.19, "least_unscreened_plasma_energy_over_polarisations_eV": 5.44, "polarisation_of_plasmon_and_onset": "along a", "lowest_plasmon_eV": 13.68, "interband_onset_eV": null, "reflectance_percent": {"450 nm": 44, "550 nm": 48, "633 nm": 57, "650 nm": 58}, "permittivity_at_633_nm": {"ε1": -5.1, "ε2": 14}, "dip_in_reflectance": {"wavelength_nm": 470, "reflectance_percent": 44}, "interband_ε2": {"0.5 eV": 66, "0.75 eV": 30, "1 eV": 25, "1.25 eV": 21, "1.5 eV": 18, "2 eV": 13, "3 eV": 19, "5 eV": 9.2}, "plasmonic_quality_−ε1/ε2_at_633_nm": 0.37, "colour_CIELAB": {"L*": 75, "a*": 6, "b*": 5, "C*": 7}, "sunlight_absorbed_by_an_opaque_piece_percent": 36, "daylight_through_a_10_nm_film_percent": 34, "width_of_hyperbolic_range_eV": 0.0, "absorption_of_a_small_sphere_in_water_um2_per_um3": {"400 to 700 nm": 17, "700 to 1350 nm": 5.2}, "mean_interband_ε2_from_800_to_2500_nm": 28}, "structure": {"cell": {"a": 3.329, "b": 11.558, "c": 3.819}, "sites": [["Ni", "4c", 0, 0.0861, 0.25], ["Zn", "4c", 0, 0.424, 0.25], ["Zn", "4c", 0, 0.7519, 0.25]], "relaxed_in": "r²SCAN", "starting_structure": "a calculated one from the Alexandria database"}, "ground_state": {"method": "r²SCAN", "program": "dft", "energy_above_hull_meV_per_atom": 31, "magnetic_order": "none"}, "notes_on_the_results": {"notes": ["The free electrons' plasma energy is 6.19 eV (7.1 along a, 5.4 along b and 5.9 along c). The plasmon is given for light polarised along a, where the crystal conducts best. That polarisation's ε₁ first rises through zero at 2.31 eV, but with an ε₂ of 9.6 that is too damped to count as a plasmon. The lowest zero that is sharp, or has little loss, is the plasmon at 13.68 eV.", "Up to 8 eV, the mean ε₂ of the transitions between bands has local peaks of 20 at 3.2 eV and 12 at 4.7 eV. For light polarised along a, the ε₂ of the transitions between bands is already over 1 at 0.3 eV, the lowest energy that is looked at, so no onset is given. A clear window, in which it stays under 1 just above the plasmon, is looked for only where the plasmon lies under 5 eV.", "At 633 nm, by axis, ε is −7.1 + 11i along a, −5.7 + 17i along b and −2.4 + 13i along c. Depending on the polarisation, it reflects 61% along a, 59% along b and 50% along c, a contrast of 10 points by the unrounded values.", "Between 0.5 and 5 eV, a small sphere of it in water absorbs with its most prominent peak at 2.26 eV, where its cross-section for each volume is 19 μm² per μm³ and ε is −1.1 + 9.4i for the polarisation that absorbs most. By 5 eV that cross-section has risen further, to 59. The sphere's plasmon needs ε₁ near −3.5 and a small ε₂.", "From 2.12 eV to 2.58 eV, ε₁ is negative for one polarisation and positive for another, and that is the widest of several such stretches. But to count as hyperbolic it has to be larger in size than ε₂ in both, and no such range is 0.05 eV wide. Within that stretch it comes nearest at 2.38 eV, where ε is 1.3 + 10i along a, −1.6 + 13i along b and 1.8 + 14i along c."]}, "run_times": {"this_property": ["r²SCAN single point with independent-particle optics (6 atoms, 864 k-points, 432-point k-mesh for the optics, 79 bands, k·p interpolation between the k-points): 58 s on 4 vCPUs (AMD EPYC)."]}}